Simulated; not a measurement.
{"formula": "Zr3Au2Zn", "space_group": "P4/mmm", "property": "orbital make-up of the electronic states", "method": {"name": "r²SCAN, with Löwdin's projections of the states", "program": "our DFT code", "known_error": "In our tests on 61 crystals, our DFT code and VASP agreed within 0.05 eV on a centre and 1 point on a share nine times in ten, but another choice of orbitals often changes a share by 10 to 60% of itself, and typically moves a centre by 0.1 eV, or by 0.3 for an early metal's d and 0.7 for a metal's p."}, "notes": ["Our DFT code projects the states on free atoms' orbitals, made orthogonal by Löwdin's method, and our own script averages over energy, so counts and shares are approximate.", "A shell's centre is the mean energy of the middle 80% of its filled states, over all its element's atoms, and its marks are the means around their 10% and 90% points. Its count includes its share of the bonds, so a formally empty shell has one too.", "In our tests against measurement (in arXiv:1505.05245 and arXiv:2007.11150), r²SCAN put the d states of Zn and Cd 1.6 to 3.2 eV too high.", "Energies are from the Fermi level, and states are counted down to −12 eV, or −17 for Zr 4d and Zn 3d. A shell may have gaps between its marks, so its centre is a mean and needn't be a level. Weight in a distant band can pull a mark far out, and the centre too.", "Densities of states are of both spins, and are converged to about 5%, except beside narrow peaks and in dips. Those at the Fermi level are averaged over about 0.1 eV, so beside a steep edge they take in its tail.", "The rest of the states lies in shells that aren't named, such as most elements' outer s, or in no orbital, as between the atoms. Most metals' empty p shells aren't projected on, so their neighbours' counts and shares take in part of that weight.", "These states are calculated without spin–orbit coupling, which would split Au 5d.", "The remaining notes are on the crystal's structure and ground state.", "r²SCAN can give a metal moments that are too large, or that the real one lacks, and can choose the wrong order."], "caution": "The crystal's structure or ground state is in some doubt; see the notes after the results.", "structure": {"cell": {"a": 3.387, "c": 10.209}, "sites": [["Zr", "1a", 0, 0, 0], ["Zr", "2g", 0, 0, 0.3407], ["Au", "2h", 0.5, 0.5, 0.183], ["Zn", "1d", 0.5, 0.5, 0.5]], "relaxed_in": "r²SCAN", "starting_structure": "a calculated one from the Alexandria database"}, "values": {"filled_shells": {"Zr 4d": {"electrons_per_atom": 3.2, "centre_eV": -2.13, "lower_mark_eV": -5.8, "upper_mark_eV": -0.3}, "Au 5d": {"electrons_per_atom": 9.5, "centre_eV": -5.27, "lower_mark_eV": -6.0, "upper_mark_eV": -3.9}, "Zn 3d": {"electrons_per_atom": 9.9, "centre_eV": -7.43, "lower_mark_eV": -7.5, "upper_mark_eV": -7.2}}, "states_at_the_fermi_level_per_eV_per_atom": 0.63, "mean_states_per_eV_per_atom_in_ranges_from_the_fermi_level": {"−1.5 to 0 eV": 0.76, "−0.3 to 0 eV": 0.8, "0 to 0.3 eV": 0.64, "0 to 1.5 eV": 0.87}, "shares_at_the_fermi_level_percent": {"Zr 4d": 73, "Au 5d": 6, "the rest": 20}, "states_at_the_fermi_level_per_eV_per_atom_of_its_element": {"Zr 4d": 0.91, "Au 5d": 0.12, "Zn 3d": 0.007}}, "ground_state": {"method": "r²SCAN", "program": "our DFT code", "energy_above_hull_meV_per_atom": 65, "magnetic_order": "antiferromagnetic", "kind_of_order_is_decided_in_this_method": false}, "notes_on_the_results": {"notes": ["Within 1.5 eV of the Fermi level the density of states, per eV and atom and averaged over about 0.1 eV, is highest (1.25) at +0.60 eV. Within 1.5 eV of the Fermi level it is lowest (0.61) at +0.10 eV.", "The remaining notes are on the crystal's structure and ground state.", "The magnetic order is undecided, since the lowest states are too close to rank with confidence."]}, "run_times": {"this_property": ["Our DFT code, r²SCAN single point with density of states (12 atoms, 363 k-points, 1,444-point k-mesh for the density of states, spin-polarised): 43 s on 16 vCPUs (AMD EPYC)."]}}